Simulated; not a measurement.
{"formula": "Zr5AlPb2", "space_group": "I4/mcm", "property": "vacancy", "of": {"defect": "Zr vacancy", "site": ["Zr", "4b", 0, 0.5, 0.25], "charge": 0}, "method": {"name": "r²SCAN supercell, relaxed in a fixed cell", "program": "dft", "known_error": "In 25 pure metals the vacancy's energy was 0.3 eV from the measured one on average and up to 1.1 eV off; no alloy or metallic compound was checked, and of magnetic compounds only two oxides, whose O vacancies were 0.3 and 0.9 eV too high."}, "notes": ["It is in a ferromagnetic supercell of 48 atoms that repeats every 11.3 Å.", "In the compound the chemical potential of Zr is at most its element's, and wherever it is lower, the vacancy costs less by as much.", "An element's sites are numbered in the order in which the structure lists them.", "The values leave out spin–orbit coupling."], "caution": "The crystal's structure or ground state is in some doubt; see the notes after the results.", "structure": {"cell": {"a": 11.329, "c": 5.573}, "sites": [["Zr", "4b", 0, 0.5, 0.25], ["Zr", "16k", 0.0756, 0.2122, 0], ["Al", "4a", 0, 0, 0.25], ["Pb", "8h", 0.1645, 0.6645, 0]], "relaxed_in": "r²SCAN", "starting_structure": "a calculated one from the Materials Cloud three-dimensional crystals database, as copied in the data set Massive Atomic Diversity"}, "values": {"formation_energy_with_its_atom_put_in_its_element_eV": 1.71, "the_same_with_no_atom_moved_eV": 1.95, "element_as": "ω-Zr (space group P6/mmm, lower in r²SCAN than its usual form)", "change_of_net_moment_muB": 4.0}, "ground_state": {"method": "r²SCAN", "program": "dft", "energy_above_hull_meV_per_atom": 0, "magnetic_order": "ferromagnetic", "kind_of_order_is_decided_in_this_method": false}, "notes_on_the_results": {"notes": ["Of the sites that DFT relaxed, the cheapest is Zr1.", "Relaxing moves the nearest atoms: 2 Zr by 0.13 Å inwards; 4 Pb by 0.10 Å inwards.", "A learned potential (PET-OMat) gave DFT its first guesses, and found no other low minimum by pushing the atoms around this vacancy. Also relaxed: Zr2, 0.86 eV higher (its largest move is Pb's 0.11 Å). That comparison is only on the relaxation's coarser k-points.", "The remaining notes are on the crystal's structure and ground state.", "The magnetic order is undecided, since the lowest states are too close to rank with confidence. DFT often gives a metal weak moments that the real one lacks, so this one's may not be real."]}, "run_times": {"this_property": ["The learned potential PET-OMat, relaxations of a supercell with a vacancy (47 atoms, 2 defect positions): 20 s on 16 vCPUs (AMD EPYC).", "r²SCAN relaxation in a fixed cell, 3 runs (16 k-points, spin-polarised): from 53 s (47 atoms, 4 steps) to 3.4 min (47 atoms, 5 steps) on 16 vCPUs (AMD EPYC), summing to 5.5 min.", "r²SCAN single point, 4 runs (spin-polarised): from 29 s (16 atoms, 375 k-points) to 2.6 min (47 atoms, 5×5×5 k-mesh) on 16 vCPUs (AMD EPYC), summing to 4.7 min.", "r²SCAN single point (16 atoms, 48 k-points, spin-polarised): 30 s on 4 vCPUs (AMD EPYC).", "Together these used 2.9 vCPU-hours.", "Its runs, timed or not, include those on the perfect crystal, but not any shared ones behind its element's energy."]}}